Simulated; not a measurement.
{"formula": "Ca2B6O11", "space_group": "P2_1/c", "property": "vacancy", "of": {"defect": "O vacancy", "site": ["O", "4e", 0.3997, 0.1189, 0.0959], "charge": 0}, "method": {"name": "r²SCAN supercell, relaxed in a fixed cell", "program": "dft", "known_error": "In 25 pure metals the vacancy's energy was 0.3 eV from the measured one on average and up to 1.1 eV off, and O's in twelve oxides 0.8 eV and up to 1.9; no alloy or metallic compound was checked, and of magnetic compounds only two oxides, whose O vacancies were 0.3 and 0.9 eV too high."}, "notes": ["It is in a supercell of 76 atoms that repeats every 8.6 Å.", "In the compound the chemical potential of O is at most its element's, and wherever it is lower, the vacancy costs less by as much.", "Only the neutral defect was calculated, though in a crystal with a gap a charged one may cost less.", "An element's sites are numbered in the order in which the structure lists them.", "The remaining notes are on the crystal's structure and ground state.", "The gap in r²SCAN is typically 20 to 30% too narrow, by our tests."], "values": {"formation_energy_with_its_atom_put_in_its_element_eV": 6.13, "the_same_with_no_atom_moved_eV": 6.98, "element_as": "O₂ molecules", "change_of_net_moment_muB": 0.0}, "structure": {"cell": {"a": 8.568, "b": 10.724, "c": 8.631, "beta": 111.31}, "sites": [["Ca", "4e", 0.0251, 0.0085, 0.2814], ["Ca", "4e", 0.4157, 0.1615, 0.6406], ["B", "4e", 0.0092, 0.2495, 0.9881], ["B", "4e", 0.196, 0.237, 0.3073], ["B", "4e", 0.24, 0.6157, 0.6212], ["B", "4e", 0.2852, 0.6554, 0.1006], ["B", "4e", 0.287, 0.0635, 0.9599], ["B", "4e", 0.4163, 0.08, 0.267], ["O", "4e", 0.0709, 0.1988, 0.1543], ["O", "4e", 0.0803, 0.6527, 0.6261], ["O", "4e", 0.1142, 0.6351, 0.0287], ["O", "4e", 0.1437, 0.195, 0.4448], ["O", "4e", 0.2199, 0.5506, 0.463], ["O", "4e", 0.2239, 0.1241, 0.8075], ["O", "4e", 0.326, 0.5352, 0.7647], ["O", "4e", 0.3458, 0.7264, 0.6376], ["O", "4e", 0.362, 0.1803, 0.3462], ["O", "4e", 0.3983, 0.5582, 0.1378], ["O", "4e", 0.3997, 0.1189, 0.0959]], "relaxed_in": "r²SCAN", "starting_structure": "a calculated one from the Materials Project"}, "ground_state": {"method": "r²SCAN", "program": "dft", "energy_above_hull_meV_per_atom": 0, "magnetic_order": "none"}, "notes_on_the_results": {"notes": ["Of the sites that DFT relaxed, the cheapest is O11.", "Relaxing moves the nearest atoms: 2 B by 0.22 Å inwards. The distances that shorten by 0.4 Å or more, to under 3.6 Å, are 1 B–B from 2.48 to 1.88 Å, 1 B–O from 3.40 to 2.92 Å, 1 B–O from 3.54 to 2.96 Å and 1 B–O from 3.73 to 3.15 Å.", "The crystal's gap in r²SCAN is 6.31 eV, and the vacancy leaves 2.0 electrons in it, about 0.6 eV above the valence band, and 2.0 empty states in it, about 5.9 eV above the valence band.", "A learned potential (PET-OMat) gave DFT its first guesses, and found no other low minimum by pushing the atoms around this vacancy. From the undistorted crystal, DFT reached the same energy. Also relaxed: O5, 0.13 eV higher (its largest move is O's 0.39 Å, its shortest new contact is B–B at 1.91 Å and its highest filled level lies about 0.8 eV above the valence band); O8, 0.16 eV higher (its largest move is B's 0.31 Å, its shortest new contact is B–B at 1.95 Å and its highest filled level lies about 0.9 eV above the valence band); O6, 0.21 eV higher (its largest move is B's 0.35 Å, its shortest new contact is B–B at 1.89 Å and its highest filled level lies about 0.8 eV above the valence band); O1, 0.32 eV higher; O9, 0.35 eV higher; O4, 0.46 eV higher; O2, 0.49 eV higher; O10, 0.57 eV higher; O7, 0.58 eV higher; O3, 0.88 eV higher."]}, "run_times": {"this_property": ["The learned potential PET-OMat, relaxations of a supercell with a vacancy (75 atoms, 11 defect positions): 3.9 min on 16 vCPUs (AMD EPYC).", "r²SCAN relaxation in a fixed cell, 23 runs (8 k-points): from 17 s (75 atoms, 6 steps) to 35 s (75 atoms, 14 steps) on 16 vCPUs (AMD EPYC), summing to 9.3 min.", "r²SCAN single point, 59 runs: from 11 s (75 atoms, 8 k-points) to 43 s (75 atoms, 8 k-points, spin-polarised) on 16 vCPUs, summing to 21 min.", "Together these used 9.1 vCPU-hours.", "Its runs, timed or not, include those on the perfect crystal, but not any shared ones behind its element's energy."]}}